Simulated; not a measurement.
{"formula": "V2CAs", "space_group": "P6_3/mmc", "property": "relaxed structure and ground state", "method": {"name": "OFR2", "program": "VASP 6.6.1", "in_general": "The crystal is relaxed with density functional theory in VASP, a plane-wave PAW code, using OFR2, a meta-GGA functional that takes the density's Laplacian in place of the orbitals' kinetic energy, with spin. DFT starts from a learned potential's guess (PET-MAD or PET-OMat) where that lies near the starting structure, and from the starting structure too where the guess goes far. A few collinear magnetic orders are tried wherever a moment survives, and the relaxation keeps the starting symmetry unless such an order lowers it. All this is at 0 K, for perfectly ordered crystals, without zero-point energy, spin–orbit coupling, a Hubbard U or long-range dispersion forces. VASP gives the energies, forces and stresses, and our own optimiser moves the atoms and the cell, with the stress corrected for the finite cutoff. In our tests 14 of 17 magnets with up to four atoms gave a result, for 4 to 38 core-hours each, and most larger ones hadn't after three hours on 16 CPUs. Its stress missed its energy's slope by enough to move the volumes of elemental H, Mn and Fe by 4 to 5%, and its forces on Zr were noisy by up to 0.08 eV/Å. Two elements that it doesn't take here converged in it to energies that seem too low by over 0.1 eV per atom, and a compound could do the same.", "caveats": ["In our tests this functional took one or more elements, which it isn't run on, to energies that seem too low by over 0.1 eV per atom. A compound could do the same."]}, "structure": {"cell": {"a": 3.102, "c": 11.222}, "sites": [["V", "4f", "1/3", "2/3", 0.592], ["C", "2a", 0, 0, 0], ["As", "2c", "1/3", "2/3", 0.25]], "relaxed_in": "OFR2", "starting_structure": "a calculated one from the Materials Project", "before_relaxation": {"space_group": "P6_3/mmc", "cell": {"a": 3.114, "c": 11.252}, "sites": [["V", "4f", "1/3", "2/3", 0.5919], ["C", "2a", 0, 0, 0], ["As", "2c", "1/3", "2/3", 0.25]]}}, "values": {"volume_Å3_per_atom": 11.69, "density_g_per_cm3": 6.71, "formation_energy_eV_per_atom": -0.635, "band_gap_eV": 0.0, "magnetic_order": "none"}, "notes_on_the_results": {"notes": ["Relaxed V₂CAs: space group P6_3/mmc, 8 atoms in the primitive cell, 11.69 Å³ per atom, 6.71 g/cm³", "Neighbours: V has 3 C at 2.07 Å, 3 As at 2.52 Å and 9 V (3 at 2.73 and 6 at 3.10 Å) [VC₃As₃ octahedron, angles 76 to 97°]. C has 6 V at 2.07 Å. As has 6 V at 2.52 Å.", "Formation energy: −0.635 eV per atom, from bcc V (space group Im-3m), graphite (space group P6_3/mmc) and grey As (space group R-3m).", "Magnetism: no moments. No lower state came from starting with parallel or opposed spins.", "Band gap (OFR2): none, so it is a metal. The density of states at the Fermi level, averaged over about 0.1 eV, is 0.62 per eV per atom."]}, "run_times": {"this_calculation": ["VASP, OFR2 single point, 9 runs (8 atoms): from 62 s (300 k-points, light settings) to 3.2 min (676 k-points) on 4 vCPUs, summing to 21 min.", "VASP, OFR2 single point, 2 runs (16 atoms, 150 k-points, spin-polarised, light settings): 4.3 to 6.9 min each on 16 vCPUs (AMD EPYC).", "The learned potential PET-OMat, finite-difference Hessian to precondition DFT's relaxation (8 atoms): 11 s on 4 vCPUs (Intel Xeon).", "VASP, OFR2 relaxation (8 atoms, 300 k-points, 5 steps): 3.5 min on 16 vCPUs (AMD EPYC).", "VASP, OFR2 single point with band energies (8 atoms, 676 k-points, bands at 123 k-points): 91 s on 16 vCPUs (Intel Xeon).", "Together these used 5.7 vCPU-hours."]}}